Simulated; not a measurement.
{"formula": "BaMnF4", "space_group": "I4_1/amd", "property": "electric field gradients and quadrupole couplings", "method": {"name": "r²SCAN+U (U = 1.7 eV on Mn)", "program": "dft", "known_error": "In our tests on 74 crystals, none a known magnet or with a U, 83 quadrupole couplings lay typically 10% from the measured ones, but small ones can be far off, and in four salts with nearly degenerate d orbitals Fe's Mössbauer splittings were mostly 1.6 to 3 times too large."}, "notes": ["The gradients are for atoms at rest. Vzz is the tensor's principal value of largest size. A coupling is the size of eQVzz/h, for the isotope's tabulated quadrupole moment Q (Stone, IAEA, INDC(NDS)-0833, 2021).", "The gradients are those of the magnetic state, whose order, uneven filling of the orbitals or slight distortion can give a site a gradient or an asymmetry that the structure's symmetry forbids. Where it makes a site's atoms differ, the largest is given. An NQR line leaves out the hyperfine field of that order, which would split it.", "The remaining notes are on the crystal's structure and ground state.", "In our tests on five chlorides and bromides, the gap in r²SCAN with a U was up to 1.5 eV too narrow. We have tested no fluoride, whose gap may be several eV too narrow.", "r²SCAN+U can choose the wrong magnetic order, or give one to a crystal that really has none."], "caution": "The crystal's structure or ground state is in some doubt; see the notes after the results.", "values": {"sites": {"Ba": {"Vzz_1e21_V_per_m2": 0.92, "asymmetry": 0.0, "isotope": "137Ba", "quadrupole_coupling_size_MHz": 5.25, "highest_NQR_line_MHz": 2.63}, "Mn": {"Vzz_1e21_V_per_m2": -5.87, "asymmetry": 0.0, "Vzz_axis": "along c", "isotope": "55Mn", "quadrupole_coupling_size_MHz": 46.9, "highest_NQR_line_MHz": 14.1}, "F": {"Vzz_1e21_V_per_m2": 4.32, "asymmetry": 0.15}}}, "structure": {"origin_choice": 2, "cell": {"a": 8.02, "c": 7.469}, "sites": [["Ba", "4a", 0, 0.75, 0.125], ["Mn", "4b", 0, 0.25, 0.375], ["F", "16h", 0, 0.0729, 0.1877]], "relaxed_in": "r²SCAN+U (U = 1.7 eV on Mn)", "starting_structure": "a calculated one from the Alexandria database"}, "ground_state": {"method": "r²SCAN+U", "program": "dft", "energy_above_hull_meV_per_atom": 103, "magnetic_order": "antiferromagnetic", "kind_of_order_is_decided_in_this_method": false}, "notes_on_the_results": {"notes": ["By Löwdin's projections, Mn's d orbitals hold 5.21 electrons, and dxy + dx²−y² − (dxz + dyz)/2 − dz² is −0.03, with z along the axis of Vzz. These counts move charge from anions to cations, so they compare only between sites with like neighbours, and to about 0.03 electron. A positive imbalance makes Vzz more positive, but uneven p orbitals, which aren't counted, often outweigh it.", "The remaining notes are on the crystal's structure and ground state.", "The crystal lies 103 meV per atom above another structure of this formula, a measured one (COD 2104461) in space group Cmc2_1.", "The magnetic order is undecided, since the lowest states are too close to rank with confidence.", "The gap depends on the order: in r²SCAN+U and on the same k-points, another state, with a net moment of 5.0 μB per formula unit, has a gap that is 0.26 eV narrower."]}, "run_times": {"this_property": ["r²SCAN+U single point with electric field gradients (12 atoms, 192 k-points, spin-polarised): 31 s on 4 vCPUs (AMD EPYC).", "r²SCAN+U single point (12 atoms, 192 k-points, spin-polarised): 83 s on 4 vCPUs (Intel Xeon).", "Together these used 7.6 vCPU-minutes."]}}